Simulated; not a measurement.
{"formula": "CsYbI3", "space_group": "Pnma", "property": "electric field gradients and quadrupole couplings", "method": {"name": "r²SCAN+rVV10", "program": "dft", "known_error": "In our tests on 74 crystals, 83 quadrupole couplings of various elements lay typically 10% from the measured ones, and within 25% four times in five, though small ones can be far off."}, "notes": ["The gradients are for atoms at rest. Vzz is the tensor's principal value of largest size. A coupling is the size of eQVzz/h, for the isotope's tabulated quadrupole moment Q (Stone, IAEA, INDC(NDS)-0833, 2021). A site's number counts its element's sites in the structure's order.", "Spin–orbit coupling is left out, which can move the gradients at and beside Yb and I. In our tests it moved some heavy elements' by next to nothing, and Bi's in Bi₂Se₃ by over half.", "The remaining notes are on the crystal's structure and ground state.", "r²SCAN binds trivalent Yb too weakly, by about 0.6 eV for each Yb atom beyond its usual error, and divalent YbCl₂ by 0.4, in our tests against measurement.", "r²SCAN puts ytterbium's filled 4f states too high, so the real gap may be much wider than r²SCAN's.", "With spin–orbit coupling a gap in r²SCAN+rVV10 is usually too narrow, so it needn't be nearer the real one than the gap without."], "caution": "The crystal's structure or ground state is in some doubt; see the notes after the results.", "values": {"sites": {"Cs": {"Vzz_1e21_V_per_m2": 2.46, "asymmetry": 0.27, "isotope": "133Cs", "quadrupole_coupling_size_MHz": 0.204, "highest_NQR_line_MHz": 0.043}, "Yb": {"Vzz_1e21_V_per_m2": -1.21, "asymmetry": 0.66}, "I1": {"Vzz_1e21_V_per_m2": 14.4, "asymmetry": 0.19, "Vzz_axis": "along b (towards a neighbouring Yb)", "isotope": "127I", "quadrupole_coupling_size_MHz": 240, "highest_NQR_line_MHz": 71.6}, "I2": {"Vzz_1e21_V_per_m2": 14.1, "asymmetry": 0.19, "Vzz_axis": "towards a neighbouring Yb", "isotope": "127I", "quadrupole_coupling_size_MHz": 235, "highest_NQR_line_MHz": 70.1}}}, "structure": {"cell": {"a": 8.636, "b": 12.192, "c": 8.382}, "sites": [["Cs", "4c", 0.0601, 0.25, 0.4805], ["Yb", "4a", 0, 0, 0], ["I", "4c", 0.5016, 0.25, 0.5598], ["I", "8d", 0.2021, 0.5296, 0.6998]], "relaxed_in": "r²SCAN+rVV10", "starting_structure": "a calculated one from the Materials Project"}, "ground_state": {"method": "r²SCAN+rVV10", "program": "dft", "energy_above_hull_meV_per_atom": 18, "magnetic_order": "none"}, "notes_on_the_results": {"notes": ["By Löwdin's projections, I1's p orbital along the axis of Vzz holds 1.73 electrons, and the two across it 1.79 each on average; I2's p orbital along the axis of Vzz holds 1.73 electrons, and the two across it 1.79 each on average. These counts move charge from anions to cations, so they compare only between sites with like neighbours, and to about 0.03 electron. In our tests an imbalance of under 0.2 electron followed the gradient poorly.", "The remaining notes are on the crystal's structure and ground state.", "The crystal lies 18 meV per atom above another structure of this formula, one from our own calculations in space group Pnma too but with its atoms arranged differently.", "The ground state's band edges weren't searched for again with spin–orbit coupling, so its gap with that may be too wide."]}, "run_times": {"this_property": ["r²SCAN+rVV10 single point with electric field gradients (20 atoms, 54 k-points): 29 s on 16 vCPUs (AMD EPYC).", "r²SCAN+rVV10 single point (20 atoms, 54 k-points): 39 s on 16 vCPUs (AMD EPYC).", "Together these used 18 vCPU-minutes."]}}